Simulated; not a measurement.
{"formula": "Ca2Ir2Zn3In", "space_group": "Cm", "property": "plasma frequency and Fermi velocity", "method": {"name": "r²SCAN", "program": "The DFT code and BoltzTraP2 26.3.1", "known_error": "In our tests on 28 metals, its plasma frequencies missed the measured ones by 13% in the median and were mostly too high, most of all in the magnets Fe and FeSn, at 1.7 and 2.6 times the measured."}, "notes": ["BoltzTraP2 interpolated the bands from 2620 irreducible k-points. The sums over the Fermi surface are at 300 K, without spin–orbit coupling. The plasma frequency is Drude's, unscreened. All electrons are taken to have one mean free path λ, which isn't calculated. Correlations that make electrons heavier are left out."], "structure": {"cell": {"a": 10.383, "b": 4.198, "c": 7.286, "beta": 90.26}, "sites": [["Ca", "2a", 0, 0, 0], ["Ca", "2a", 0.1309, 0, 0.5205], ["Ir", "2a", 0.2786, 0, 0.0107], ["Ir", "2a", 0.8442, 0, 0.5271], ["Zn", "2a", 0.4013, 0, 0.7121], ["Zn", "2a", 0.7207, 0, 0.8292], ["Zn", "2a", 0.7189, 0, 0.2073], ["In", "2a", 0.4231, 0, 0.3194]], "relaxed_in": "r²SCAN", "starting_structure": "a calculated one from the Open Quantum Materials Database"}, "values": {"plasma_frequency_eV": 3.78, "rms_fermi_velocity_1e5_m_per_s": 5.42, "resistivity_times_mean_free_path_1e-16_ohm_m2": 20.9, "lowest_plasma_frequency_eV": 2.52, "highest_plasma_frequency_eV": 4.51, "resistivity_times_mean_free_path_along_best_axis_1e-16_ohm_m2": 15.7, "resistivity_times_mean_free_path_along_worst_axis_1e-16_ohm_m2": 37.2}, "ground_state": {"method": "r²SCAN", "program": "dft", "energy_above_hull_meV_per_atom": 68, "magnetic_order": "none"}, "notes_on_the_results": {"notes": ["The plasma frequency is 4.51 eV at 4° from c, 4.02 along b and 2.52 at 4° from the normal to the bc plane, with a root mean square of 3.78. On their own k-mesh, these sums have 0.37 states per eV and atom at the Fermi level.", "The resistivity times λ is 15.7 × 10⁻¹⁶ Ω m² at 5° from c, 18.8 along b and 37.2 at 5° from the normal to the bc plane, with a harmonic mean of 20.9."]}, "run_times": {"this_property": ["r²SCAN single point with band energies, 8 runs (8 atoms, 288 k-points): from 18 s (bands at 148 k-points) to 30 s (bands at 1,310 k-points) on 16 vCPUs, summing to 3.4 min.", "BoltzTraP2, band interpolation and Boltzmann transport, 4 runs (8 atoms): from 5 s (4 bands, 148 irreducible k-points) to 28 s (5 bands, 2,620 irreducible k-points) on 4 vCPUs (AMD EPYC), summing to 45 s.", "Together these used 57 vCPU-minutes."]}}